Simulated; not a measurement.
{"formula": "BeAlSiO4(OH)", "space_group": "P2_1/c", "property": "the elastic constants, and the bulk, shear and Young's moduli", "method": {"name": "small strains, starting from the crystal as relaxed in BEEF-vdW", "program": "VASP 6.6.1", "run_in": "BEEF-vdW", "as_run": ["VASP strained the relaxed crystal, in BEEF-vdW."], "in_general": "The cell is strained slightly along each independent direction, its atoms are relaxed, and the elastic constants are read from the stresses, in the ground state's own method and magnetic order. The moduli are Hill's means for a dense polycrystal at 0 K. They say how a perfect crystal gives at first, and nothing of when it yields or breaks. Our DFT code, VASP or ABINIT gives the forces and stresses, and our own scripts fit the constants to them. Outside our DFT code they also relax the atoms, and they correct VASP's stress for its cutoff."}, "notes": ["VASP strained the relaxed crystal, in BEEF-vdW."], "values": {"bulk_modulus_in_GPa": 144, "shear_modulus_in_GPa": 93, "Young's_modulus_in_GPa": 229}, "structure": {"cell": {"a": 4.69, "b": 14.507, "c": 4.832, "beta": 100.43}, "sites": [["Be", "4e", 0.0449, 0.1991, 0.3244], ["Al", "4e", 0.4557, 0.5554, 0.2496], ["H", "4e", 0.5114, 0.2037, 0.475], ["Si", "4e", 0.0358, 0.6003, 0.6784], ["O", "4e", 0.0223, 0.6996, 0.8441], ["O", "4e", 0.1508, 0.6234, 0.382], ["O", "4e", 0.2634, 0.533, 0.8825], ["O", "4e", 0.2878, 0.0527, 0.8997], ["O", "4e", 0.3806, 0.1681, 0.3392]], "relaxed_in": "BEEF-vdW", "starting_structure": "a measured one from the Crystallography Open Database"}, "notes_on_the_results": {"notes": ["Elastic constants in GPa (atoms relaxed under strains of about 1%, x along a and y in the plane of a and b): C₁₁ = 267, C₁₂ = 74.4, C₁₃ = 95.8, C₂₂ = 244, C₂₃ = 77.4, C₃₃ = 299, C₄₄ = 103, C₅₅ = 105, C₆₆ = 76.0, C₁₅ = 18.4, C₂₅ = 17.4, C₃₅ = −12.0, C₄₆ = 12.8.", "A polycrystal, by Hill's mean: bulk modulus 144 GPa, shear modulus 92.6 GPa, Young's modulus 229 GPa, Poisson's ratio 0.23."]}, "run_times": {"this_calculation": ["The learned potential PET-OMat, finite-difference Hessian to precondition DFT's relaxation, 9 runs (36 atoms): 14 to 19 s each on 4 vCPUs (AMD EPYC), summing to 2.5 min.", "VASP, BEEF-vdW relaxation in a fixed cell for the elastic constants, 9 runs (36 atoms, 64 k-points): from 7.9 min (3 steps) to 29 min (8 steps) on 32 vCPUs, summing to 2.6 h.", "Together these used 82 vCPU-hours."]}}